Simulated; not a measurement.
{"formula": "LiCa7Ge3H3", "space_group": "Pnma", "property": "self-trapping of a carrier as a small polaron", "of": {"carrier": "electron"}, "method": {"name": "r²SCAN supercell at one k-point, searched from several distortions in PBEsol, with the carrier's self-interaction avoided by taking its energy from an orbital of the distorted, neutral cell and its forces from a run with a twentieth of it", "program": "VASP 6.6.1, with our DFT code for the permittivities", "known_error": "In 34 cases in oxides and halides, of which only three were free holes, it agreed with measurement on whether a carrier traps itself."}, "notes": ["A starting distortion around a single atom was calculated for Ca, and for no other element. A lower state may have been missed, since the starting structures covered three of the four sites of Ca.", "Only a few of the crystal's bonds and sites were distorted, so a trap elsewhere isn't ruled out."], "values": {"trapping_energy_eV": 0.0}, "structure": {"cell": {"a": 9.822, "b": 13.714, "c": 8.727}, "sites": [["Li", "4c", 0.135, 0.25, 0.2443], ["Ca", "4c", 0.3838, 0.25, 0.8047], ["Ca", "8d", 0.0892, 0.1101, 0.945], ["Ca", "8d", 0.1135, 0.6105, 0.6698], ["Ca", "8d", 0.1847, 0.119, 0.5457], ["Ge", "4c", 0.3929, 0.25, 0.4235], ["Ge", "8d", 0.1317, 0.5251, 0.2875], ["H", "4c", 0.0234, 0.25, 0.4597], ["H", "4c", 0.1334, 0.25, 0.748], ["H", "4c", 0.2479, 0.25, 0.0408]], "relaxed_in": "r²SCAN", "starting_structure": "a calculated one from the Materials Project"}, "ground_state": {"method": "r²SCAN", "program": "our DFT code", "energy_above_hull_meV_per_atom": 0, "magnetic_order": "none"}, "notes_on_the_results": {"notes": ["The supercell has 112 atoms, and its images lie 13.1 Å apart. In that cell, at one mean-value k-point, away from Γ, VASP relaxed four starting distortions with PBEsol, in which none bound the electron, and then the likeliest of them with r²SCAN. In r²SCAN, at that k-point, the undistorted cell's lowest empty orbital is 83% on Ca, 10% on Ge and 7% on Li, counting only what lies within spheres about the atoms, which would miss much of it if it is s-like.", "No self-trapped electron was found. From the likeliest starting structure it spread too far to count as localised in both functionals, even when the forces that it exerts on the atoms were artificially increased. So the trapping energy is given as 0. A large polaron, wider than the cell, isn't ruled out.", "The remaining notes are on the crystal's structure and ground state.", "At its size, the gap in r²SCAN is typically 20 to 40% too narrow, by our tests, and can be under half the real one."]}, "run_times": {"this_property": ["Our DFT code, r²SCAN single point (56 atoms, 8 k-points): 48 s on 4 vCPUs (Intel Xeon).", "Our DFT code, r²SCAN DFPT Γ-point phonons, permittivity and Born charges with their ground state (56 atoms, 24 k-points, further k-points of its own for the field's response): 9.5 min on 16 vCPUs (AMD EPYC)."]}}